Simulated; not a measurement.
{"formula": "Bi2O2Te", "space_group": "I4/mmm", "property": "core-level binding energy in X-ray photoemission", "of": {"line": "Te 3d5/2"}, "method": {"name": "HSE06 without the valence electrons' spin–orbit coupling, with a core electron taken out of one atom in a supercell of 45 atoms, and the valence electrons relaxed (ΔSCF)", "program": "dft", "known_error": "In our tests without moments, this calculation in HSE06 put 15 measured lines of elements past Ti too low by 0.4 to 2.8 eV, so only differences between one element's crystals should be set against measurements."}, "notes": ["The hole leaves the supercell charged. The DFT code adds 0.16 eV for its periodic images, with the electrons' permittivity of 10.6 to 14.7 that it gives in r²SCAN.", "Counted from the valence band's top, an energy tells as much of that top as of the atom's charge, and a spectrum that is counted from the Fermi level would lie higher.", "If the valence band's top is mainly of the p states of Te, spin–orbit coupling would raise it, and the energy with it, by tenths of an eV.", "The energies are the calculation's own, with no measured line to set their scale. In the supercell, the DFT code's search for a lower state of the electrons was off. Satellites, vibrations and surfaces are left out.", "The remaining notes are on the crystal's structure and ground state.", "Without spin–orbit coupling, the gap in r²SCAN of a compound of Pb, Bi or Po can be far wider than the real one, as it is in PbTe and Bi₂Te₃.", "With spin–orbit coupling a gap in r²SCAN is usually too narrow, so it needn't be nearer the real one than the gap without."], "structure": {"cell": {"a": 3.989, "c": 12.79}, "sites": [["Bi", "4e", 0, 0, 0.3458], ["O", "4d", 0, 0.5, 0.25], ["Te", "2a", 0, 0, 0]], "relaxed_in": "r²SCAN", "starting_structure": "a calculated one from the Materials Project"}, "values": {"binding_energy_from_the_valence_band_top_eV": 568.63, "counted_from": "the valence band's top"}, "ground_state": {"method": "r²SCAN", "program": "dft", "energy_above_hull_meV_per_atom": 0, "magnetic_order": "none"}, "notes_on_the_results": {"notes": ["The same calculation in plain r²SCAN gives 571.44 eV. Part of that difference is the core's own, and alike in all of the element's crystals."]}, "run_times": {"this_property": ["HSE06 single point (5 atoms, 72 k-points): 10 s on 16 vCPUs (AMD EPYC).", "r²SCAN DFPT permittivity and Born charges with their ground state (5 atoms, 400 k-points, 1,600-point k-mesh for the density and further k-points of its own for the field's response): 28 s on 16 vCPUs (AMD EPYC).", "pydefect, image-charge correction: 2 s on 4 vCPUs (AMD EPYC).", "HSE06 ΔSCF core-level binding energy from a ground state and a spin-polarised core-hole run (45 atoms, 2×2×2 k-mesh): 8.6 min on 32 vCPUs (AMD EPYC).", "r²SCAN single point (5 atoms, 72 k-points): 4 s on 4 vCPUs (AMD EPYC).", "r²SCAN ΔSCF core-level binding energy from a ground state and a spin-polarised core-hole run (45 atoms, 2×2×2 k-mesh): 32 s on 16 vCPUs (AMD EPYC).", "Together these used 4.9 vCPU-hours."]}}